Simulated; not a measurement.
{"formula": "ZrNb4S8", "space_group": "P6_3/mmc", "property": "electric field gradients and quadrupole couplings", "method": {"name": "r²SCAN", "program": "dft", "known_error": "In our tests on 74 crystals, 83 quadrupole couplings of various elements lay typically 10% from the measured ones, and within 25% four times in five, though small ones can be far off."}, "notes": ["The gradients are for atoms at rest. Vzz is the tensor's principal value of largest size. A coupling is the size of eQVzz/h, for the isotope's tabulated quadrupole moment Q (Stone, IAEA, INDC(NDS)-0833, 2021). A site's number counts its element's sites in the structure's order."], "caution": "Some of these results are doubtful; see the notes after them.", "values": {"sites": {"Zr": {"Vzz_1e21_V_per_m2": -9.92, "asymmetry": 0.0, "isotope": "91Zr", "quadrupole_coupling_size_MHz": 42.2, "highest_NQR_line_MHz": 12.7}, "Nb1": {"Vzz_1e21_V_per_m2": -4.19, "asymmetry": 0.0, "Vzz_axis": "along c", "isotope": "93Nb", "quadrupole_coupling_size_MHz": 32.4, "highest_NQR_line_MHz": 5.4}, "Nb2": {"Vzz_1e21_V_per_m2": -3.51, "asymmetry": 0.64, "Vzz_axis": "along c", "isotope": "93Nb", "quadrupole_coupling_size_MHz": 27.1, "highest_NQR_line_MHz": 4.37}, "S1": {"Vzz_1e21_V_per_m2": -4.06, "asymmetry": 0.0, "isotope": "33S", "quadrupole_coupling_size_MHz": 6.82, "highest_NQR_line_MHz": 3.41}, "S2": {"Vzz_1e21_V_per_m2": 1.45, "asymmetry": 0.43, "isotope": "33S", "quadrupole_coupling_size_MHz": 2.44, "highest_NQR_line_MHz": 1.26}}}, "structure": {"cell": {"a": 6.702, "c": 12.889}, "sites": [["Zr", "2a", 0, 0, 0], ["Nb", "2b", 0, 0, 0.25], ["Nb", "6h", 0.4943, 0.9886, 0.25], ["S", "4f", "1/3", "2/3", 0.1262], ["S", "12k", 0.1684, 0.3368, 0.6281]], "relaxed_in": "r²SCAN", "starting_structure": "a guess, made by putting other elements into another crystal's structure, and relaxing or resizing it with learned potentials"}, "ground_state": {"method": "r²SCAN", "program": "dft", "energy_above_hull_meV_per_atom": 0, "magnetic_order": "none"}, "notes_on_the_results": {"notes": ["By Löwdin's projections, Nb1's d orbitals hold 4.19 electrons, and dxy + dx²−y² − (dxz + dyz)/2 − dz² is +0.01, with z along the axis of Vzz; Nb2's d orbitals hold 4.20 electrons, and dxy + dx²−y² − (dxz + dyz)/2 − dz² is +0.03, with z along the axis of Vzz. These counts move charge from anions to cations, so they compare only between sites with like neighbours, and to about 0.03 electron. A positive imbalance makes Vzz more positive, but uneven p orbitals, which aren't counted, often outweigh it.", "At Zr, S1 and S2, a coarser mesh of k-points may change the gradient by up to a quarter, or by 0.04 × 10²¹ V/m² where it is small.", "The remaining notes are on the crystal's structure and ground state.", "The ground state's bands, in r²SCAN, touch or overlap only slightly, and that functional can close a real gap."]}, "run_times": {"this_property": ["r²SCAN single point with electric field gradients, 2 runs (26 atoms): 13 s (144 k-points) and 14 s (256 k-points) on 16 vCPUs (AMD EPYC).", "r²SCAN single point (26 atoms, 256 k-points): 12 s on 16 vCPUs (AMD EPYC).", "Together these used 10 vCPU-minutes."]}}